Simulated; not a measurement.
{"formula": "YZnAsO", "space_group": "R-3m", "property": "band gap under pressure", "method": {"name": "r²SCAN, from cells of slightly less and more volume with the shape and atoms relaxed, at 0 K", "program": "dft", "known_error": "In our tests of r²SCAN on nine mostly stiff crystals without moments, the gap's dE/d ln V was on average 1.0 eV from the measured one and its dE/dP 7 meV per GPa, though a soft crystal's error per GPa can be many times that."}, "notes": ["The remaining notes are on the crystal's structure and ground state.", "The gap in r²SCAN is typically 20 to 30% too narrow, by our tests."], "caution": "The crystal's structure or ground state is in some doubt; see the notes after the results.", "structure": {"cell": {"a": 3.949, "c": 30.893}, "sites": [["Y", "6c", 0, 0, 0.1219], ["Zn", "6c", 0, 0, 0.3047], ["As", "6c", 0, 0, 0.3894], ["O", "6c", 0, 0, 0.1939]], "relaxed_in": "r²SCAN", "starting_structure": "a calculated one from the Alexandria database"}, "values": {"gap_slope_with_pressure_meV_per_GPa": 14.9, "gap_slope_with_log_volume_eV": -1.47, "least_direct_gap_slope_with_log_volume_eV": -1.66, "hydrostatic_bulk_modulus_GPa": 98.5}, "ground_state": {"method": "r²SCAN", "program": "dft", "energy_above_hull_meV_per_atom": 10, "band_gap_eV": 1.12, "magnetic_order": "none"}, "notes_on_the_results": {"notes": ["With 2% less and more volume (steps of 0.02 in ln V), and the shape and atoms relaxed, the pressure changes by +2.06 and −1.88 GPa, which is a bulk modulus of 98.5 GPa. Each 1% of volume changes a by 0.33% and c by 0.35%.", "The r²SCAN gap changes by +27 meV when squeezed and by −31 meV when stretched, so dE/d ln V is −1.47 eV and dE/dP is 14.9 meV per GPa.", "The least direct gap changes by +31 meV when squeezed and by −35 meV when stretched, so its dE/d ln V is −1.66 eV and its dE/dP is 16.9 meV per GPa.", "The remaining notes are on the crystal's structure and ground state.", "The crystal lies 10 meV per atom above another structure of this formula, one from the Materials Project in space group P4/nmm."]}, "run_times": {"this_property": ["r²SCAN relaxation in a fixed cell, 5 runs (8 atoms, 338 k-points): from 7 s (1 step) to 11 s (4 steps) on 16 vCPUs (AMD EPYC), summing to 42 s.", "r²SCAN single point with band energies, 3 runs (8 atoms, 100 k-points, bands at 39 k-points): 8 s each on 4 vCPUs (AMD EPYC), summing to 24 s.", "Together these used 13 vCPU-minutes."]}}